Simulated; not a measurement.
{"formula": "PtSeCl", "space_group": "P4_2/mmc", "property": "optical response and colour of a metal", "method": {"name": "r²SCAN", "program": "dft", "known_error": "In our tests on 21 metals, its reflectance near 633 nm missed the measured one by 4 percentage points in the median, but by 19 to 28 in copper, TiN and AuAl₂, and in an earlier test by 38 in VN."}, "notes": ["The spectrum is that of independent particles, without local fields or spin–orbit coupling. The free electrons' damping isn't calculated, but taken as 0.1 eV. The transitions between bands are smeared by 0.1 eV, and their lifetimes, which would smooth peaks and dips, are left out.", "The lowest plasmon is taken as the first energy at which ε₁ rises through zero with an ε₂ under 2, or under 5 if that zero is sharp. The strongest peak of energy loss can lie far higher."], "caution": "Some of these results are doubtful; see the notes after them.", "structure": {"cell": {"a": 7.193, "c": 5.448}, "sites": [["Pt", "4j", 0.2508, 0, 0], ["Se", "4l", 0.2253, 0, 0.5], ["Cl", "4k", 0.2278, 0.5, 0.5]], "relaxed_in": "r²SCAN", "starting_structure": "a calculated one, made by putting other elements into a structure from the Materials Project or the Crystallography Open Database and relaxing it with the learned potential PET-OMat"}, "values": {"unscreened_plasma_energy_of_free_electrons_eV": 4.81, "least_unscreened_plasma_energy_over_polarisations_eV": 0.96, "polarisation_of_plasmon_and_onset": "along c", "lowest_plasmon_eV": 6.2, "interband_onset_eV": 0.56, "reflectance_percent": {"450 nm": 46, "550 nm": 51, "633 nm": 50, "650 nm": 50}, "permittivity_at_633_nm": {"ε1": 2.5, "ε2": 0.58}, "interband_ε2": {"0.5 eV": 2.5, "0.75 eV": 0.68, "1 eV": 0.54, "1.25 eV": 0.38, "1.5 eV": 0.26, "2 eV": 0.32, "3 eV": 6.3, "5 eV": 4.6}, "colour_CIELAB": {"L*": 76, "a*": -2, "b*": 4, "C*": 4}, "sunlight_absorbed_by_an_opaque_piece_percent": 53, "daylight_through_a_10_nm_film_percent": 55, "width_of_hyperbolic_range_eV": 2.56, "absorption_of_a_small_sphere_in_water_um2_per_um3": {"400 to 700 nm": 24, "700 to 1350 nm": 0.41}, "mean_interband_ε2_from_800_to_2500_nm": 0.65}, "ground_state": {"method": "r²SCAN", "program": "dft", "energy_above_hull_meV_per_atom": 0, "magnetic_order": "none"}, "notes_on_the_results": {"notes": ["A reflectance is a flat surface's at normal incidence, and the colour is that of its mirror reflection in daylight. They and ε are means over polarisations. The film is free-standing, and the sunlight is AM1.5G. The sphere is far smaller than the wavelength, and a value for a range is a mean over photon energy.", "The crystal is so anisotropic that the film is calculated from the whole tensor of ε, and not from its mean. The film's value is the daylight that passes through flat grains which are much wider than the wavelength, averaged over all their orientations, for unpolarised light that falls face on. A single crystal 10 nm thick would pass 37 to 67%, depending on its orientation. A film whose grains are far smaller than its thickness would pass 52%, by Bruggeman's effective medium. We haven't tested either model of the grains against a measured film, and grains of a size between them can give a value outside both.", "The free electrons' plasma energy is 4.81 eV (1.0 across c and 8.2 along c). The plasmon is given for light polarised along c, where the crystal conducts best. That polarisation's ε₁ first rises through zero at 3.80 eV, but with an ε₂ of 2.1 that is too damped to count as a plasmon. With such a loss a zero counts only if its width is under a fifth of its energy, and this one's width is 0.92 eV. The lowest zero that is sharp, or has little loss, is the plasmon at 6.20 eV. By axis, the lowest plasmons are: none under 8 eV (a zero at 0.26 eV is too damped) across c and 6.20 eV (a zero at 3.80 eV is too damped) along c.", "Up to 8 eV, the mean ε₂ of the transitions between bands has local peaks of 8.2 at 3.6 eV, 5.3 at 5.7 eV and 7.1 at 7.0 eV. For light polarised along c, the ε₂ of the transitions between bands first reaches 1 at 0.56 eV. A clear window, in which it stays under 1 just above the plasmon, is looked for only where the plasmon lies under 5 eV.", "At 633 nm, by axis, ε is 10 + 0.31i across c and −13 + 1.1i along c. Depending on the polarisation, it reflects 27% across c and 96% along c, a contrast of 68 points by the unrounded values.", "Between 0.5 and 5 eV, a small sphere of it in water absorbs with its most prominent peak at 2.94 eV, where its cross-section for each volume is 53 μm² per μm³ and ε is −3.1 + 2.1i for the polarisation that absorbs most. The sphere's plasmon needs ε₁ near −3.5 and a small ε₂.", "From 0.55 eV to 3.11 eV the crystal is hyperbolic: ε₁ is negative for one polarisation and positive for another, and in both larger in size than ε₂. The loss matters least at 1.84 eV, where ε is 9.6 + 0.22i across c and −15 + 1.3i along c. Its lower end is set by the positive ε₁, and just beyond it ε is 2.8 + 3.0i across c. Its upper end is set by the positive ε₁, and just beyond it ε is 11 + 11i across c.", "Its free electrons move almost only along one direction. Such a metal often opens a gap by a Peierls distortion, which needs a larger cell or less symmetry than the relaxation allows."]}, "run_times": {"this_property": ["r²SCAN single point with independent-particle optics (12 atoms, 200 k-points, 100-point k-mesh for the optics, 184 bands, k·p interpolation between the k-points): 2.2 min on 4 vCPUs (Intel Xeon)."]}}